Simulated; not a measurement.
{"material": "amorphous SiO₂/largely crystalline HfO₂ with an oxide layer of 75% Gd and 25% In", "family": "dipole layers between amorphous silica and largely crystalline hafnia", "design": {"dopant": "Gd", "codopant": "In", "share": 25}, "added_cations_1e14_per_cm2": {"Gd": 5.44, "In": 1.81}, "method": "Learned potentials made this structure. NEP89 quenched the two films, and PET-MAD relaxed them, and then, with every mass set to 25 u, melted the middle of the stack at 5000 K, held it at 3200 K for 4.5 ps, cooled it to 1400 K in 9 ps and then to 100 K, and relaxed it. r²SCAN in VASP at 420 eV (PAW, Γ point, dipole correction) then relaxed it for up to 12 steps, towards 0.12 eV/Å. Atoms tagged 0 stayed where the potentials put them, and those tagged 2 moved as one body. A threshold shift is the vacuum step of a blank, which is the same stack with a layer of HfO₂, less this stack's. The learned potential is poor for open 4f shells, so it melted Y in place of Gd, and only the DFT relaxation tells the two apart. There Gd is trivalent, with its 4f electrons held in the core, so their levels are left out of the gap. Our DFT code has no PAW file of Eu, Gd or Yb with 4f in the core, so VASP calculated these cells. The undoped ones are our DFT code's.", "check_against_measurements": "This method missed its check: for six elements, differences between mean shifts were 0.32 V off, where 0.25 was allowed and predicting no change gives 0.44. That supports a large change's direction, and not its size. The other quantities are unchecked. Measured with Gd alone, in other stacks: about −0.35 V from a cap of unknown dose, though +0.11 V without the gate's silicon overlayer (Caraveo-Frescas et al., Applied Physics Letters, 2012). No measured shift was compared for In.", "limits": "There is no silicon channel, gate metal or fixed charge, and the layer was put at the interface by hand. The potentials have no explicit long-range electrostatics. PET-MAD's energies favour large dipoles more than r²SCAN's do, so it probably exaggerates differences between layers. The slab's free faces can set its gap. The melt's height is fixed by an assumed volume for each oxide, which the added thickness mostly repeats.", "note": "This is one small glass. Its step scatters from glass to glass by 0.6 to 1.2 V, depending on the layer, so only the mean of many is a prediction. A state's shares are of its weight inside VASP's PAW spheres, and another division would give other shares.", "zero_of_the_shifts": "The blank only adds HfO₂ to HfO₂, which should shift nothing, yet its vacuum step lies 0.26 ± 0.05 V from that of the stack with no layer, for an unknown cause. So the zero of these shifts is unsure by about that much, and those from the blank were mostly more negative than the measured ones.", "threshold_shift_of_all_cells_V": {"mean": -0.324, "standard_error": 0.075, "cells": 127, "mean_from_the_stack_with_no_layer": -0.064}, "r2SCAN": {"vacuum_step_hafnia_less_silica_eV": -2.182, "slab_gap_eV": 3.563, "highest_filled_state_shares": {"O": 0.95, "Si": 0.0, "Hf": 0.02, "In": 0.0, "Gd": 0.02}, "lowest_empty_state_shares": {"O": 0.15, "Si": 0.0, "Hf": 0.85, "In": 0.0, "Gd": 0.0}, "threshold_shift_V": 0.768, "largest_force_left_eV_per_angstrom": 0.1, "dopants": {"Gd": {"effective_coordination_number": 5.45, "oxygen_bond_angstrom": 2.314, "share_of_its_oxygens_on_Si": 0.67, "share_of_its_oxygens_on_Hf": 0.43}, "In": {"effective_coordination_number": 5.44, "oxygen_bond_angstrom": 2.208, "share_of_its_oxygens_on_Si": 0.4, "share_of_its_oxygens_on_Hf": 0.7}}, "Si_O_Si_bridges": 38, "oxygens_on_one_Si": 20, "O_O_bonds": 0}, "structure_from_the_learned_potentials": {"cell_angstrom": [10.5, 10.5, 29.0], "elements": "O O O O O Si Si O Si Si Si O Si Si O O O Si O Si Si O O Si Si Si O O O O O Si O O O O O O O O Si O O O Si O O O O O O O O Si O O O Si Si O Si Si Si O Si O Si O O O O O Hf O O O Hf O Hf O O O O O O O Hf O O O Hf Hf O O O O Hf O O O O O O Hf Hf O Hf O Hf O O Hf O O Hf Hf O O Hf O Hf O Hf O Hf O Hf O O Hf O Hf O O Hf O O O O O O O Hf Hf O In O O O O Gd O Gd O O Gd Gd In O Gd O O Gd O", "tags": "10101100000011110010110100110001001100111010000101011100101101001011011021122222121211221221222121211111111222211122211221121112221212122121121111111111111111111111", "positions_angstrom": [[9.605, 8.023, 11.097], [6.463, 9.793, 5.342], [6.627, 6.751, 13.353], [7.145, 3.904, 5.723], [7.528, 4.336, 12.441], [9.278, 0.863, 9.049], [5.062, 9.721, 6.18], [4.737, 3.018, 6.266], [2.286, 0.317, 6.26], [1.471, 7.931, 7.529], [6.609, 5.971, 8.615], [3.157, 4.156, 7.996], [2.91, 5.907, 11.712], [9.529, 2.311, 14.852], [1.101, 8.213, 9.138], [4.516, 6.276, 11.784], [5.326, 6.929, 8.24], [5.747, 4.28, 6.458], [10.446, 1.601, 13.656], [3.699, 2.698, 7.456], [0.269, 8.847, 10.398], [4.442, 3.179, 11.15], [3.79, 0.089, 5.624], [5.108, 6.214, 13.306], [8.681, 3.822, 6.291], [6.807, 9.943, 8.609], [10.07, 10.315, 9.996], [3.996, 9.504, 11.994], [4.597, 8.189, 6.07], [6.177, 4.528, 8.008], [0.676, 4.201, 8.635], [5.298, 2.314, 10.112], [8.748, 3.639, 7.911], [8.982, 10.395, 5.403], [2.624, 4.706, 12.767], [6.869, 5.825, 10.226], [1.889, 9.407, 6.971], [8.011, 6.479, 7.894], [9.755, 2.218, 9.831], [7.677, 0.784, 8.996], [2.149, 4.112, 9.351], [4.516, 2.015, 8.675], [5.112, 4.596, 13.772], [9.978, 0.842, 7.619], [9.97, 1.032, 6.003], [5.452, 10.163, 7.719], [8.366, 7.775, 5.58], [1.954, 2.793, 10.251], [2.732, 6.909, 7.276], [1.361, 9.617, 11.459], [0.962, 0.732, 5.395], [2.273, 9.353, 13.99], [5.481, 0.807, 10.729], [2.543, 8.922, 12.441], [9.45, 2.54, 5.644], [2.49, 1.681, 7.133], [6.551, 9.695, 12.688], [7.912, 9.303, 5.921], [5.26, 0.057, 12.156], [6.703, 8.948, 9.852], [9.066, 6.73, 6.635], [7.495, 4.361, 10.88], [4.341, 6.862, 6.931], [4.889, 5.607, 6.026], [8.02, 7.679, 16.5], [9.337, 5.275, 5.953], [9.739, 3.735, 9.163], [5.101, 1.189, 13.351], [0.046, 7.358, 6.965], [2.47, 5.458, 10.212], [9.044, 4.566, 10.337], [7.828, 9.237, 7.555], [9.59, 9.317, 22.118], [7.913, 8.967, 15.607], [1.657, 2.039, 19.235], [0.203, 0.568, 21.839], [6.922, 7.567, 23.209], [5.77, 2.317, 23.648], [4.331, 2.316, 22.129], [2.962, 9.309, 23.591], [4.155, 0.642, 18.037], [0.518, 5.818, 23.654], [1.145, 7.297, 18.516], [5.771, 5.821, 23.648], [4.087, 3.936, 18.002], [6.584, 3.964, 18.022], [6.923, 4.068, 23.214], [2.961, 5.812, 23.602], [4.161, 9.296, 19.933], [0.204, 4.066, 21.842], [9.588, 2.318, 22.121], [5.344, 5.711, 18.064], [2.925, 0.566, 21.643], [5.451, 4.066, 21.832], [2.962, 2.308, 23.607], [6.753, 3.108, 10.14], [9.589, 5.818, 22.117], [4.129, 2.326, 20.024], [0.519, 2.315, 23.658], [9.382, 2.404, 19.935], [6.874, 9.292, 19.504], [9.226, 4.05, 17.871], [1.544, 9.621, 16.661], [5.368, 9.402, 17.998], [8.019, 4.15, 19.492], [5.437, 5.482, 16.165], [2.81, 7.667, 19.501], [5.452, 7.564, 21.823], [4.334, 5.814, 22.128], [2.928, 7.554, 21.643], [8.21, 2.321, 23.586], [8.032, 7.538, 19.529], [3.127, 2.938, 15.046], [3.702, 5.789, 19.859], [1.671, 7.563, 23.228], [1.669, 4.062, 23.234], [8.178, 4.067, 21.629], [9.34, 3.9, 14.792], [10.48, 2.523, 18.135], [8.178, 0.572, 21.629], [6.919, 0.568, 23.212], [9.259, 5.861, 19.962], [2.925, 0.547, 19.586], [8.21, 9.318, 23.579], [2.759, 3.916, 19.454], [9.677, 0.52, 18.152], [8.07, 0.497, 19.452], [2.926, 4.055, 21.65], [0.52, 9.315, 23.655], [4.335, 9.314, 22.12], [0.142, 2.052, 16.137], [1.671, 0.564, 23.23], [6.728, 5.913, 19.613], [0.206, 7.568, 21.834], [5.523, 2.288, 18.412], [5.771, 9.317, 23.642], [8.21, 5.821, 23.581], [9.375, 9.221, 19.985], [8.181, 7.565, 21.626], [6.882, 2.216, 19.835], [6.676, 0.659, 17.77], [5.449, 0.568, 21.827], [0.264, 9.241, 18.157], [3.823, 2.988, 13.025], [1.247, 4.284, 18.245], [3.042, 8.232, 15.688], [1.638, 9.522, 19.586], [2.47, 1.528, 12.846], [4.043, 6.923, 14.306], [2.229, 7.36, 12.077], [0.832, 1.48, 11.52], [4.119, 7.605, 17.951], [1.819, 1.046, 14.891], [9.231, 7.846, 17.699], [4.912, 9.435, 16.035], [7.451, 7.927, 11.53], [7.398, 4.826, 14.55], [3.474, 4.989, 15.379], [8.524, 6.296, 15.872], [6.634, 0.013, 14.853], [8.083, 1.602, 15.021], [6.766, 7.543, 17.6], [0.095, 5.818, 17.132], [2.002, 6.313, 16.046]]}, "structure_after_r2SCAN": {"cell_angstrom": [10.5, 10.5, 29.0], "elements": "O O O O O Si Si O Si Si Si O Si Si O O O Si O Si Si O O Si Si Si O O O O O Si O O O O O O O O Si O O O Si O O O O O O O O Si O O O Si Si O Si Si Si O Si O Si O O O O O Hf O O O Hf O Hf O O O O O O O Hf O O O Hf Hf O O O O Hf O O O O O O Hf Hf O Hf O Hf O O Hf O O Hf Hf O O Hf O Hf O Hf O Hf O Hf O O Hf O Hf O O Hf O O O O O O O Hf Hf O In O O O O Gd O Gd O O Gd Gd In O Gd O O Gd O", "tags": "10101100000011110010110100110001001100111010000101011100101101001011011021122222121211221221222121211111111222211122211221121112221212122121121111111111111111111111", "positions_angstrom": [[9.698, 8.02, 11.126], [6.463, 9.793, 5.342], [6.712, 6.679, 13.23], [7.145, 3.904, 5.723], [7.609, 4.221, 12.406], [9.27, 0.86, 9.039], [5.062, 9.721, 6.18], [4.737, 3.018, 6.266], [2.286, 0.317, 6.26], [1.471, 7.931, 7.529], [6.609, 5.971, 8.615], [3.157, 4.156, 7.996], [2.956, 5.918, 11.652], [9.702, 2.609, 14.716], [1.128, 8.208, 9.127], [4.569, 6.235, 11.651], [5.326, 6.929, 8.24], [5.747, 4.28, 6.458], [10.486, 1.796, 13.521], [3.699, 2.698, 7.456], [0.313, 8.853, 10.371], [4.486, 3.232, 11.074], [3.79, 0.089, 5.624], [5.193, 6.174, 13.161], [8.681, 3.822, 6.291], [6.807, 9.943, 8.609], [10.064, 10.295, 9.97], [4.077, 9.514, 11.945], [4.597, 8.189, 6.07], [6.177, 4.528, 8.008], [0.676, 4.201, 8.635], [5.343, 2.336, 10.063], [8.748, 3.639, 7.911], [8.982, 10.395, 5.403], [2.676, 4.736, 12.752], [6.898, 5.806, 10.221], [1.889, 9.407, 6.971], [8.011, 6.479, 7.894], [9.749, 2.218, 9.815], [7.671, 0.788, 8.988], [2.153, 4.122, 9.325], [4.516, 2.015, 8.675], [5.17, 4.554, 13.621], [9.978, 0.842, 7.619], [9.97, 1.032, 6.003], [5.452, 10.163, 7.719], [8.366, 7.775, 5.58], [2.008, 2.797, 10.216], [2.732, 6.909, 7.276], [1.435, 9.637, 11.37], [0.962, 0.732, 5.395], [2.298, 9.357, 13.877], [5.517, 0.832, 10.682], [2.61, 8.935, 12.338], [9.45, 2.54, 5.644], [2.49, 1.681, 7.133], [6.639, 9.781, 12.658], [7.912, 9.303, 5.921], [5.324, 0.074, 12.099], [6.706, 8.955, 9.856], [9.066, 6.73, 6.635], [7.534, 4.349, 10.849], [4.341, 6.862, 6.931], [4.889, 5.607, 6.026], [8.009, 7.799, 16.208], [9.337, 5.275, 5.953], [9.744, 3.736, 9.15], [5.158, 1.25, 13.265], [0.046, 7.358, 6.965], [2.451, 5.462, 10.186], [9.08, 4.589, 10.319], [7.828, 9.237, 7.555], [9.577, 9.373, 21.77], [7.986, 9.126, 15.357], [1.674, 2.098, 18.968], [0.19, 0.623, 21.49], [6.908, 7.622, 22.861], [5.757, 2.372, 23.3], [4.318, 2.371, 21.781], [2.949, 9.364, 23.243], [4.167, 0.712, 17.724], [0.505, 5.873, 23.306], [1.141, 7.362, 18.186], [5.758, 5.876, 23.3], [4.075, 3.983, 17.693], [6.559, 4.034, 17.72], [6.909, 4.123, 22.866], [2.948, 5.867, 23.254], [4.163, 9.354, 19.595], [0.19, 4.121, 21.494], [9.574, 2.373, 21.773], [5.317, 5.77, 17.789], [2.912, 0.621, 21.295], [5.437, 4.121, 21.484], [2.949, 2.363, 23.259], [6.806, 3.1, 10.092], [9.576, 5.873, 21.769], [4.132, 2.373, 19.693], [0.505, 2.37, 23.31], [9.361, 2.45, 19.654], [6.891, 9.377, 19.17], [9.188, 4.049, 17.588], [1.606, 9.736, 16.498], [5.381, 9.467, 17.705], [7.994, 4.216, 19.171], [5.435, 5.544, 15.924], [2.78, 7.727, 19.167], [5.439, 7.619, 21.475], [4.32, 5.869, 21.78], [2.915, 7.609, 21.294], [8.196, 2.376, 23.238], [8.046, 7.593, 19.197], [3.209, 2.92, 14.938], [3.706, 5.851, 19.515], [1.657, 7.618, 22.88], [1.656, 4.118, 22.886], [8.165, 4.123, 21.281], [9.749, 4.228, 14.784], [10.488, 2.58, 17.931], [8.165, 0.627, 21.281], [6.906, 0.623, 22.864], [9.24, 5.916, 19.642], [2.918, 0.587, 19.252], [8.196, 9.373, 23.231], [2.749, 3.966, 19.126], [9.683, 0.572, 17.882], [8.071, 0.559, 19.118], [2.913, 4.11, 21.302], [0.506, 9.37, 23.307], [4.322, 9.369, 21.772], [0.213, 2.122, 15.98], [1.658, 0.619, 22.882], [6.73, 5.988, 19.28], [0.193, 7.623, 21.486], [5.507, 2.352, 18.088], [5.757, 9.373, 23.294], [8.197, 5.876, 23.233], [9.373, 9.264, 19.669], [8.167, 7.62, 21.278], [6.88, 2.259, 19.483], [6.688, 0.738, 17.388], [5.435, 0.623, 21.479], [0.274, 9.263, 17.894], [3.869, 2.966, 12.916], [1.218, 4.332, 17.969], [3.145, 8.237, 15.491], [1.64, 9.564, 19.324], [2.544, 1.503, 12.751], [4.128, 6.949, 14.11], [2.297, 7.379, 11.991], [0.862, 1.464, 11.431], [4.085, 7.693, 17.607], [1.896, 1.036, 14.816], [9.22, 7.914, 17.401], [4.99, 9.534, 15.761], [7.538, 7.958, 11.538], [7.453, 4.698, 14.501], [3.456, 5.007, 15.123], [8.466, 6.404, 15.58], [6.749, 0.3, 14.775], [8.124, 2.182, 14.859], [6.748, 7.654, 17.296], [0.046, 5.763, 16.602], [2.014, 6.356, 15.743]]}, "run_times": ["melt and quench of 2 cells with the learned potential PET-MAD, 64 runs (164 atoms): 2,525 to 8,018 s each on 4 vCPUs (AMD EPYC, Intel Xeon).", "r²SCAN relaxation in VASP, 128 runs (164 atoms): 1,011 to 12,956 s each on 16 vCPUs (AMD EPYC, Intel Xeon).", "HSE06 single point in VASP, 4 runs (164 atoms): 1,352 to 2,880 s each on 16 vCPUs (AMD EPYC)."]}